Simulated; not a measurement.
{"formula": "Mn5Co6Al", "space_group": "Cmmm", "property": "magnetocrystalline anisotropy and orbital moments", "method": {"name": "r²SCAN with spin–orbit coupling, in the projected form, by second variation, summed by tetrahedra, without the spins' canting", "program": "dft", "known_error": "On 20 ferromagnetic metals in our tests, given their measured structures and orders, it had the measured easy direction for 16 and the anisotropy constant within a factor of two for 10, but another order can reverse its sign. r²SCAN has no unique form for spins that can tilt. On 60 random magnets with small cells, in the DFT code but with smearing, older PAW data and coarser k-meshes, the spin–orbit part in its multicollinear form, which we trust less, differed from the projected form's by a median of 21%, and had the other sign for 6."}, "notes": ["These values belong to the calculated collinear order, which may well not be the real one, and another order would have others.", "The anisotropy is for 0 K, and includes the dipolar energy. We haven't tested the orbital moments against measurements.", "An element's sites are numbered as they come in the structure.", "The remaining notes are on the crystal's structure and ground state.", "r²SCAN puts the magnetic metals Cr, Fe and Co too low in energy beside many of their compounds, so one that has been made can seem unstable, most of all where that element is among its competing phases.", "r²SCAN can give a metal moments that are too large, or that the real one lacks, and can choose the wrong order."], "caution": "Some of these results are doubtful; see the notes after them.", "values": {"anisotropy_constant_MJ_per_m3": 0.022, "anisotropy_energy_meV_per_magnetic_atom": 0.0017, "easy_axis": "a", "hard_axis": "b", "direction_is_clear_of_the_k_point_error": false, "spin_magnetisation_T": 1.7, "orbital_moments_μB": {"spins along a": {"Mn1": 0.012, "Mn2": 0.013, "Mn3": 0.018, "Co1": 0.014, "Co2": 0.026}, "spins along c": {"Mn1": 0.017, "Mn2": 0.014, "Mn3": 0.015, "Co1": 0.016, "Co2": 0.026}}}, "structure": {"cell": {"a": 4.005, "b": 12.028, "c": 5.683}, "sites": [["Mn", "2a", 0, 0, 0], ["Mn", "4i", 0, 0.3335, 0], ["Mn", "4j", 0, 0.3354, 0.5], ["Co", "4l", 0, 0.5, 0.244], ["Co", "8n", 0, 0.1682, 0.2484], ["Al", "2d", 0, 0, 0.5]], "relaxed_in": "r²SCAN", "starting_structure": "a calculated one from the Alexandria database"}, "ground_state": {"method": "r²SCAN", "program": "dft", "energy_above_hull_meV_per_atom": 50, "magnetic_order": "ferromagnetic"}, "notes_on_the_results": {"notes": ["Spin–orbit coupling is added to the collinear state by second variation. In r²SCAN the spin moments within atomic spheres are Mn1 2.98, Mn2 2.91, Mn3 2.97, Co1 0.89, Co2 1.14, Al −0.12 μB. The magnetic atoms are taken to be those of Mn1, Mn2, Mn3, Co1 and Co2.", "The easiest direction comes out as a. Spins along c cost 0.0017 meV per magnetic atom more, and along b, the hardest, 0.0044. The barrier between the first two is K = 0.0215 MJ/m³, to within about 0.0144 from the k-points and how they are summed. K is too near its error, so which direction is easier isn't settled.", "In meV per magnetic atom, the energy along c less that along a is made of +0.0006 from spin–orbit coupling in second variation with smearing, −0.0011 from removing the smearing and +0.0021 from the dipolar fields between the atoms (without a sample's shape). Half the change in each element's spin–orbit energy is Mn −0.0033, Co +0.0045, Al −0.0001. That splits what two elements cause together equally between them, and would add up to the first part if second order were exact. The shares leave out what removing the smearing adds, so they are at best a rough guide to which element causes the anisotropy.", "Orbital moments are means over a site's atoms, projected on orthogonalised (Löwdin) atomic orbitals, in second variation, and positive where parallel to the atom's spin.", "The anisotropy field 2|K|/M would be 0.0317 T and the hardness 0.10, but no field, magnetic hardness or energy product is given as a value, since K's sign isn't settled.", "The elements' parts nearly cancel, so second variation may be far off a self-consistent result.", "The dipolar part is summed over the spin density of the run without spin–orbit coupling. It leaves out each atom's field on itself, taking an atom to be all the points that lie nearest to it.", "In its projected form, r²SCAN sees the spin density only along the direction that is being tested, so a tilt of the spins away from that direction has no exchange field. Symmetry lets the spins cant when they lie along some of these directions. The projected form leaves out the energy of that canting, which can exceed the whole anisotropy, and reverse its sign.", "By the DFT code's own check, second variation's spin–orbit part may be off even in sign, through terms of higher order in the coupling or too coarse a k-mesh.", "The finest k-mesh has 2,592 points. The directions' energies are summed on it by tetrahedra, which have no smearing but converge more slowly with the k-mesh. The density, the spin and orbital moments and the elements' shares have a Gaussian smearing of 0.1 eV. The PAW data and the cutoff, of 561 eV, are the defaults of the DFT code."]}, "run_times": {"this_property": ["r²SCAN single point (12 atoms, 324 k-points, spin-polarised): 22 s on 8 vCPUs (Intel Xeon).", "NumPy and SciPy, dipolar sum over the spin density: 5 s on 8 vCPUs (Intel Xeon).", "r²SCAN single point with force-theorem magnetic anisotropy, continued from the converged state (12 atoms, 324 k-points, 2,592-point k-mesh for the non-self-consistent bands, spin-polarised): 3.9 min on 8 vCPUs (Intel Xeon).", "Together these used 35 vCPU-minutes."]}}